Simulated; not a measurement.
{"title": "The residual resistivity of Al3Sc (L12) with H between the sites (begun at the place that a learned potential chose), 12.0 for each 100 of all its sites", "composition, at.%": {"Sc": 22.3, "Al": 67.0, "H": 10.7}, "the perfect crystal": "Al3Sc (L12), Pm-3m (221)", "series": ["The residual resistivity of Al3Sc (L12) with H between the sites (begun at the place that a learned potential chose)", "The residual resistivity of Al3Sc (L12) with defects, about 12 for each 100 of all the crystal's sites", "The residual resistivity of conductors with H between the sites, about 12 for each 100 of all the crystal's sites"], "method": "The Kubo–Greenwood formula, summed by our own script on the levels and velocities of plane-wave PAW DFT in VASP 6.6.1, in r²SCAN, PBEsol and LDA, all on structures that PBEsol relaxed at 400 eV on 2×2×2 k-points. Each method has one self-consistent run on each cell, on 8 other inequivalent k-points, at 400 eV, with a Gaussian smearing of 0.1 eV and the PBE PAW datasets H, Al and Sc_sv. The runs have no spin, and no moments were tried. A periodic cell conducts perfectly by itself, so each one's conductivity, as a mean over directions, was summed with an added scattering rate η of 0.1 to 0.5 eV (a Lorentzian's half width), and fitted to 1/(ρ + aη) + cη. The result is the cells' mean ρ, and the extrapolation is our own. The atoms are at rest, so it leaves out phonons, as well as grain boundaries, surfaces, spin–orbit coupling and localisation beyond the cell.", "structures found by": "Three supercells of different shapes each had 52 Sc and 156 Al sites. In each, 25 H atoms were put at random, but at least 2.1 Å apart, on images of one place. That place is the lowest that the learned potential PET-MAD found for a lone one, by relaxing it from 5 holes and points between neighbours. Each cell was shaken and relaxed on PET-MAD, and PBEsol then relaxed its atoms and its cell. The disorder is frozen in, and wasn't annealed. We didn't calculate whether the crystal would hold so much, or would hold it in this form, so a real film may instead have other defects, clusters or a second phase.", "our tests": "We compared about 680 of our results with about 3 defects for each 100 sites, in PBEsol, with the dilute limit by another method and program, which they needn't match exactly. In hosts with ample carriers, about 530 defects with no spin gave a median of 0.99 times that limit, with four fifths between 0.78 and 1.22 times, and all between 0.3 and 2.5. Another 70 weak scatterers, whose limit is under 5 µΩ·cm, gave 0.8 to 2.3 times, and 34 that were run with spin 0.2 to 1.9. In semimetals and other hosts with few carriers, 46 gave 0.1 to 3.3 times. That leaves out the cases that we call unresolved and ten whose guests lay in another place, and no larger amount was compared. The functionals share these errors, so their spread is no bound on them.", "lab check": "This method narrowly passed its lab check on crystals. r²SCAN (or PBEsol, for three with moments) was off by a factor of 1.32 on average, where our limit for passing is 1.35, against the measured residual resistivities of 21 crystals with 2 to 26% of vacancies or solutes. It gave 0.6 to 1.3 times the measured value, but 3.5 times for one nitride whose perfect crystal is unstable. It put in the right order all ten pairs that differ only in amount, and whose measured values differ by over 20%. None had interstitials or exchanged atoms, and none was of NiAl, TiN, Ru, Mo, Rh or Ir.", "results": {"r²SCAN": {"the residual resistivity, in µΩ·cm": 38.9, "the same from each cell alone, µΩ·cm": [34.9, 39.6, 42.1], "the same from η of 0.2 to 0.6 eV, µΩ·cm": 42.4, "the same for the perfect crystal, which should give zero, µΩ·cm": 0.2, "states at the Fermi level, per eV and atom": 0.31, "the perfect crystal's states there": 0.29}, "PBEsol": {"the residual resistivity, in µΩ·cm": 36.4, "the same from each cell alone, µΩ·cm": [32.9, 35.7, 40.5], "the same from η of 0.2 to 0.6 eV, µΩ·cm": 39.9, "the same for the perfect crystal, which should give zero, µΩ·cm": 0.3, "states at the Fermi level, per eV and atom": 0.34, "the perfect crystal's states there": 0.31}, "LDA": {"the residual resistivity, in µΩ·cm": 36.0, "the same from each cell alone, µΩ·cm": [32.6, 35.4, 40.1], "the same from η of 0.2 to 0.6 eV, µΩ·cm": 39.6, "the same for the perfect crystal, which should give zero, µΩ·cm": 0.3, "states at the Fermi level, per eV and atom": 0.33, "the perfect crystal's states there": 0.31}}, "the methods' range, as % of their mean": 8, "the resistivity over the number of defects for each 100 of all the sites, µΩ·cm": {"r²SCAN": 3.2, "PBEsol": 3.0, "LDA": 3.0}, "each element's rough share of the states at the Fermi level within the atoms' spheres, in r²SCAN, %": {"Sc": 64, "Al": 34, "H": 2}, "cells with as many guests that began elsewhere (each has its own random arrangements)": {"begun at the place that a DFT search chose": {"r²SCAN": {"their mean energy over these cells', eV for each guest": 0.03, "the residual resistivity, in µΩ·cm": 22.2}, "PBEsol": {"their mean energy over these cells', eV for each guest": -0.02, "the residual resistivity, in µΩ·cm": 20.9}, "LDA": {"their mean energy over these cells', eV for each guest": -0.03, "the residual resistivity, in µΩ·cm": 20.7}}}, "the relaxed cells, in PBEsol": {"density, g/cm³": 3.02, "the perfect crystal's density, g/cm³": 3.09, "swelling over the perfect crystal with as many sites, % by volume (unsure by 0.5 points or more)": 2.6, "a guest's mean number of host atoms within 1.25 times its distance from the second nearest": {"Al": 3.0, "Sc": 1.0}, "the largest principal strain of any cell against the perfect crystal, at equal volumes, % (unsure by up to 2 points)": 0.4, "rms move of the atoms from their sites, Å": 0.09, "shortest and typical distance from an atom of the first element to the nearest of the second, Å": {"H–H": [2.06, 2.95], "H–Sc": [1.9, 1.92], "H–Al": [1.8, 1.83], "Sc–Sc": [3.94, 4.07], "Sc–Al": [2.7, 2.84], "Al–Al": [2.68, 2.81]}}, "the first cell": {"vectors, Å": [[0.002, 8.207, -12.33], [-0.027, 12.342, 8.241], [16.435, -0.023, -0.019]], "atoms, Å": [["H", 2.93, 17.61, -5.25], ["H", 7.11, 7.13, 1.13], ["H", 13.45, 9.34, 1.13], ["H", 5.16, 11.1, -1.14], ["H", 2.92, 2.97, -1.13], ["H", 2.96, 13.52, -2.96], ["H", 11.25, 15.31, -7.05], ["H", 1.11, 9.37, 2.99], ["H", 11.19, 19.42, -2.96], ["H", 5.15, 9.44, -2.88], ["H", 5.25, 13.43, -7.1], ["H", 9.38, 7.05, -7.11], ["H", 7.08, 13.44, 2.97], ["H", 11.26, 5.19, 3.03], ["H", 1.08, 13.45, -7.13], ["H", 5.28, 13.63, -3.05], ["H", 9.33, 11.11, -9.31], ["H", 5.19, 9.45, -5.15], ["H", 11.18, 13.45, 3.02], ["H", 7.17, 7.0, -7.14], ["H", 1.11, 7.08, -3.04], ["H", 6.97, 15.22, -3.05], ["H", 1.11, 11.2, -7.1], ["H", 5.18, 7.1, -1.15], ["H", 7.11, 7.05, -9.35], ["Al", 16.38, 10.23, -10.28], ["Al", 2.03, 8.18, -10.25], ["Al", 1.99, 2.01, 0.13], ["Al", 16.29, 6.1, -2.04], ["Al", 1.96, 4.2, -2.13], ["Al", 2.07, 6.12, -4.28], ["Al", -0.01, 6.15, 2.05], ["Al", 2.04, 4.12, 2.05], ["Al", 2.02, 6.14, -0.04], ["Al", 16.31, 10.2, -6.12], ["Al", 2.03, 8.24, -6.17], ["Al", 2.07, 10.24, -8.36], ["Al", -0.01, 10.26, -2.05], ["Al", 2.02, 8.28, -2.0], ["Al", 2.0, 10.29, -4.15], ["Al", 16.26, 10.3, 2.02], ["Al", 2.07, 8.12, 1.99], ["Al", 1.99, 10.26, 0.09], ["Al", 16.41, 10.28, 6.17], ["Al", 1.95, 16.35, -6.22], ["Al", 2.06, 10.34, 4.26], ["Al", 16.26, 14.4, -6.13], ["Al", 2.08, 12.36, -6.06], ["Al", 2.09, 6.2, 3.98], ["Al", 0.01, 14.4, -2.02], ["Al", 1.94, 12.28, -1.98], ["Al", 1.94, 14.46, -4.19], ["Al", 16.39, 14.36, 2.05], ["Al", 2.01, 12.32, 2.08], ["Al", 2.02, 14.37, 0.02], ["Al", 0.01, 2.05, -2.04], ["Al", 2.02, 12.37, 6.21], ["Al", 2.02, 14.39, 4.14], ["Al", 16.37, 18.48, -2.02], ["Al", 2.01, 16.44, -2.03], ["Al", 1.95, 18.54, -3.98], ["Al", 16.42, 6.12, -6.18], ["Al", 2.02, 16.4, 2.06], ["Al", 2.05, 6.15, -8.2], ["Al", 4.11, 10.26, -10.3], ["Al", 6.08, 8.27, -10.32], ["Al", 6.13, 2.05, -0.06], ["Al", 3.94, 6.11, -2.13], ["Al", 6.13, 4.13, -2.08], ["Al", 6.16, 6.17, -4.1], ["Al", 4.15, 6.15, 2.01], ["Al", 6.17, 4.1, 2.04], ["Al", 6.17, 6.04, 0.0], ["Al", 3.96, 10.33, -6.21], ["Al", 6.16, 8.22, -6.15], ["Al", 6.15, 10.22, -8.2], ["Al", 3.78, 10.31, -2.04], ["Al", 6.31, 8.22, -2.04], ["Al", 6.31, 10.34, -4.03], ["Al", 4.03, 10.27, 2.06], ["Al", 6.11, 8.34, 2.08], ["Al", 6.23, 10.2, 0.07], ["Al", 4.22, 10.34, 6.14], ["Al", 6.14, 16.45, -6.22], ["Al", 6.15, 10.3, 4.1], ["Al", 3.94, 14.45, -6.17], ["Al", 6.21, 12.13, -6.16], ["Al", 6.21, 6.19, 3.96], ["Al", 4.09, 14.48, -1.91], ["Al", 6.26, 12.35, -2.03], ["Al", 6.16, 14.37, -4.49], ["Al", 4.11, 14.37, 2.07], ["Al", 6.1, 12.2, 2.02], ["Al", 6.18, 14.37, 0.03], ["Al", 4.17, 2.02, -2.11], ["Al", 6.15, 12.35, 6.17], ["Al", 6.11, 14.44, 4.2], ["Al", 4.06, 18.51, -2.04], ["Al", 6.12, 16.54, -2.0], ["Al", 6.13, 18.5, -4.06], ["Al", 4.14, 6.17, -6.17], ["Al", 6.15, 16.41, 2.08], ["Al", 6.06, 6.06, -8.22], ["Al", 8.07, 10.21, -10.35], ["Al", 10.24, 8.35, -10.26], ["Al", 10.26, 2.03, -0.03], ["Al", 8.22, 6.13, -2.04], ["Al", 10.29, 4.11, -2.04], ["Al", 10.31, 6.14, -4.1], ["Al", 8.36, 6.07, 2.05], ["Al", 10.29, 4.04, 1.94], ["Al", 10.3, 6.14, 0.01], ["Al", 8.25, 10.21, -6.15], ["Al", 10.34, 8.27, -6.09], ["Al", 10.36, 10.22, -8.07], ["Al", 8.26, 10.26, -2.02], ["Al", 10.3, 8.2, -2.04], ["Al", 10.29, 10.27, -4.09], ["Al", 8.23, 10.25, 2.07], ["Al", 10.28, 8.18, 2.08], ["Al", 10.28, 10.25, 0.0], ["Al", 8.14, 10.28, 6.17], ["Al", 10.18, 16.52, -6.13], ["Al", 10.23, 10.27, 4.14], ["Al", 8.25, 14.36, -6.21], ["Al", 10.3, 12.33, -6.17], ["Al", 10.19, 14.35, -8.2], ["Al", 8.33, 14.34, -2.02], ["Al", 10.3, 12.31, -2.06], ["Al", 10.28, 14.38, -4.15], ["Al", 8.36, 14.42, 2.04], ["Al", 10.21, 12.23, 2.02], ["Al", 10.31, 14.37, 0.03], ["Al", 8.2, 2.04, -2.06], ["Al", 10.22, 12.32, 6.18], ["Al", 10.22, 14.44, 4.24], ["Al", 8.33, 18.42, -2.1], ["Al", 10.3, 16.4, -2.08], ["Al", 10.21, 18.45, -4.2], ["Al", 8.26, 6.03, -6.06], ["Al", 10.3, 16.43, 2.07], ["Al", 10.35, 6.08, -8.37], ["Al", 12.33, 10.24, -10.28], ["Al", 14.38, 8.19, -10.28], ["Al", 14.37, 2.03, -0.02], ["Al", 12.35, 6.14, -2.05], ["Al", 14.36, 4.06, -2.07], ["Al", 14.37, 6.13, -4.13], ["Al", 12.43, 6.18, 2.01], ["Al", 14.37, 4.08, 2.04], ["Al", 14.37, 6.13, -0.01], ["Al", 12.39, 10.25, -6.13], ["Al", 14.36, 8.16, -6.16], ["Al", 14.38, 10.22, -8.23], ["Al", 12.32, 10.26, -2.05], ["Al", 14.37, 8.19, -2.05], ["Al", 14.36, 10.25, -4.06], ["Al", 12.2, 10.31, 2.11], ["Al", 14.42, 8.11, 2.09], ["Al", 14.39, 10.3, -0.14], ["Al", 12.3, 10.28, 6.18], ["Al", 14.35, 16.46, -6.16], ["Al", 14.34, 10.28, 4.1], ["Al", 12.48, 14.32, -6.12], ["Al", 14.4, 12.27, -6.14], ["Al", 14.39, 14.35, -8.22], ["Al", 12.31, 14.37, -2.06], ["Al", 14.36, 12.34, -2.06], ["Al", 14.37, 14.38, -4.06], ["Al", 12.42, 14.42, 2.02], ["Al", 14.33, 12.32, 2.05], ["Al", 14.38, 14.37, -0.01], ["Al", 12.32, 2.04, -2.06], ["Al", 14.34, 12.33, 6.18], ["Al", 14.35, 14.37, 4.12], ["Al", 12.45, 18.43, -2.03], ["Al", 14.38, 16.4, -2.04], ["Al", 14.35, 18.48, -4.11], ["Al", 12.3, 6.14, -6.17], ["Al", 14.39, 4.1, -6.19], ["Al", 14.4, 6.13, -8.21], ["Sc", 16.42, 8.19, -12.34], ["Sc", 16.41, 4.06, -4.14], ["Sc", 16.4, 4.08, -0.01], ["Sc", 16.42, 8.18, -8.22], ["Sc", 16.42, 8.17, -4.11], ["Sc", 16.41, 8.18, -0.01], ["Sc", 16.42, 8.25, 4.07], ["Sc", 16.43, 12.28, -8.22], ["Sc", 16.39, 12.31, -4.08], ["Sc", 16.39, 12.3, 0.01], ["Sc", 16.39, 12.33, 4.12], ["Sc", 16.38, 16.43, -4.1], ["Sc", -0.01, 16.44, 0.03], ["Sc", 4.1, 8.2, -12.33], ["Sc", 4.1, 4.11, -4.15], ["Sc", 4.05, 4.07, -0.03], ["Sc", 4.06, 8.22, -8.22], ["Sc", 4.11, 8.28, -4.09], ["Sc", 4.07, 8.18, -0.02], ["Sc", 4.1, 8.24, 4.08], ["Sc", 4.15, 12.34, -8.23], ["Sc", 4.1, 12.43, -4.06], ["Sc", 4.1, 12.29, 0.01], ["Sc", 4.07, 12.33, 4.13], ["Sc", 4.04, 16.5, -4.16], ["Sc", 4.08, 16.43, 0.03], ["Sc", 8.19, 0.0, -0.02], ["Sc", 8.24, 4.11, -4.08], ["Sc", 8.21, 4.06, -0.05], ["Sc", 8.25, 8.16, -8.24], ["Sc", 8.27, 8.19, -4.07], ["Sc", 8.26, 8.17, 0.03], ["Sc", 8.19, 8.22, 4.1], ["Sc", 8.23, 12.24, -8.23], ["Sc", 8.26, 12.32, -4.13], ["Sc", 8.25, 12.32, 0.0], ["Sc", 8.17, 12.34, 4.1], ["Sc", 8.14, 16.39, -4.09], ["Sc", 8.24, 16.37, 0.01], ["Sc", 12.31, 8.18, -12.32], ["Sc", 12.34, 4.1, -4.11], ["Sc", 12.34, 4.08, -0.02], ["Sc", 12.35, 8.2, -8.21], ["Sc", 12.33, 8.2, -4.09], ["Sc", 12.35, 8.22, 0.02], ["Sc", 12.3, 8.21, 4.15], ["Sc", 12.37, 12.29, -8.22], ["Sc", 12.33, 12.32, -4.11], ["Sc", 12.32, 12.33, -0.02], ["Sc", 12.28, 12.34, 4.11], ["Sc", 12.33, 16.42, -4.11], ["Sc", 12.33, 16.43, 0.0]]}, "run_times": ["relaxations with the learned potential PET-MAD, and not DFT, 5 runs (57 to 233 atoms): 27 to 1,536 s each on 4 vCPUs (AMD EPYC).", "PBEsol relaxation, in VASP, 4 runs (208 to 233 atoms): 578 to 2,157 s each on 32 vCPUs (AMD EPYC, Intel Xeon).", "r²SCAN single point with optical matrix elements, in VASP, 6 runs (208 to 233 atoms): 1,644 to 3,821 s each on 32 vCPUs (AMD EPYC, Intel Xeon).", "PBEsol single point with optical matrix elements, in VASP, 6 runs (208 to 233 atoms): 1,026 to 2,054 s each on 32 vCPUs (AMD EPYC, Intel Xeon).", "LDA single point with optical matrix elements, in VASP, 6 runs (208 to 233 atoms): 1,282 to 2,377 s each on 32 vCPUs (AMD EPYC, Intel Xeon)."]}